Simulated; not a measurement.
{"formula": "Pd13Te3", "space_group": "Fd-3m", "property": "vacancy", "of": {"defect": "Te vacancy", "site": ["Te", "16c", 0, 0, 0], "ends_as": "Pd on Te's site beside a vacancy of Pd", "charge": 0}, "method": {"name": "r²SCAN supercell, relaxed in a fixed cell", "program": "dft", "known_error": "In 25 pure metals the vacancy's energy was 0.3 eV from the measured one on average and up to 1.1 eV off; no alloy or metallic compound was checked, and of magnetic compounds only two oxides, whose O vacancies were 0.3 and 0.9 eV too high."}, "notes": ["It is in a supercell of 64 atoms that repeats every 9.0 Å.", "In the compound the chemical potential of Te is at most its element's, and wherever it is lower, the vacancy costs less by as much.", "An element's sites are numbered in the order in which the structure lists them.", "The values leave out spin–orbit coupling."], "structure": {"origin_choice": 2, "cell": {"a": 12.788}, "sites": [["Pd", "8a", 0.125, 0.125, 0.125], ["Pd", "16d", 0.5, 0.5, 0.5], ["Pd", "32e", 0.2605, 0.2605, 0.2605], ["Pd", "48f", 0.3623, 0.125, 0.125], ["Te", "8b", 0.375, 0.375, 0.375], ["Te", "16c", 0, 0, 0]], "relaxed_in": "r²SCAN", "starting_structure": "a measured one from the Crystallography Open Database"}, "values": {"formation_energy_with_its_atom_put_in_its_element_eV": 1.92, "the_same_with_no_atom_moved_eV": 2.52, "element_as": "trigonal Te (space group P3_121)", "change_of_net_moment_muB": 0.0}, "ground_state": {"method": "r²SCAN", "program": "dft", "energy_above_hull_meV_per_atom": 9, "magnetic_order": "none"}, "notes_on_the_results": {"notes": ["Of the sites that DFT relaxed, the cheapest is Te2. The energy with no atom moved is rough, since it adds the gain by relaxing as found on the relaxation's coarser k-points.", "Relaxing moves the nearest atoms: 8 Pd by between 2.58 Å inwards and 0.13 Å outwards. One Pd atom moves into the empty site and leaves its own, so the defect is an antisite beside a vacancy of Pd. The distances that shorten by 0.4 Å or more, to under 3.6 Å, are 2 Pd–Pd from 4.29 to 2.74 Å, 2 Pd–Pd from 3.21 to 2.75 Å, 1 Pd–Pd from 4.52 to 2.75 Å, 2 Pd–Te from 3.34 to 2.79 Å, 1 Pd–Pd from 5.36 to 2.78 Å and 3 Pd–Pd from 5.37 to 3.30 Å.", "The final run's finer k-points lowered the vacancy's energy by 0.08 eV, which is included. A learned potential (PET-OMat) gave DFT its first guesses. It also pushed the atoms around this vacancy to look for other minima, and found two low ones. One of those led DFT to the form that counts. Such a search can miss a still lower one. Also relaxed: Te1, 0.01 eV higher (its largest move is Pd's 0.72 Å and its shortest new contact is Pd–Pd at 2.96 Å); Te2 from another pushed guess, 0.11 eV higher (its largest move is Pd's 2.67 Å and its shortest new contact is Pd–Pd at 2.74 Å); Te2 from its first guess, 0.36 eV higher (its largest move is Pd's 0.15 Å). Part of that comparison is only on the relaxation's coarser k-points."]}, "run_times": {"this_property": ["The learned potential PET-OMat, relaxations of a supercell with a vacancy (63 atoms, 2 defect positions): 47 s on 16 vCPUs (AMD EPYC).", "r²SCAN relaxation in a fixed cell, 6 runs (3×3×3 k-mesh): from 67 s (63 atoms, 4 steps) to 4.9 min (64 atoms, 7 steps) on 16 vCPUs (AMD EPYC), summing to 16 min.", "r²SCAN single point, 15 runs (63 atoms): from 49 s (3×3×3 k-mesh) to 8.9 min (150 k-points) on 16 vCPUs, summing to 45 min.", "r²SCAN single point, 2 runs (32 atoms): 80 s (300 k-points) and 1.9 min (54 k-points) on 4 vCPUs (AMD EPYC).", "Together these used 17 vCPU-hours.", "Its runs, timed or not, include those on the perfect crystal, but not any shared ones behind its element's energy."]}}